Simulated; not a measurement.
{"material": "amorphous SiO₂/largely crystalline HfO₂ with an oxide layer of 50% Al and 50% Ta, at 10.9×10¹⁴ cations/cm²", "family": "thinner and thicker dipole layers between amorphous silica and largely crystalline hafnia", "design": {"dopant": "Ta", "codopant": "Al", "share": 50, "cations": 12}, "added_cations_1e14_per_cm2": {"Al": 5.44, "Ta": 5.44}, "method": "Learned potentials made this structure. NEP89 quenched the two films, and PET-MAD relaxed them, and then, with every mass set to 25 u, melted the middle of the stack at 5000 K, held it at 3200 K for 4.5 ps, cooled it to 1400 K in 9 ps and then to 100 K, and relaxed it. r²SCAN at 500 eV (PAW, Γ point, dipole correction) then relaxed it for up to 12 steps, towards 0.12 eV/Å. Atoms tagged 0 stayed where the potentials put them, and those tagged 2 moved as one body. The undoped stacks' and crystalline oxides' values were calculated beforehand in the DFT code, with the same PAW files. A threshold shift is the vacuum step of a blank, which is the same stack with a layer of HfO₂, less this stack's. The blank's layer has as many cations as this one. What HSE06 adds to the blank is taken from a blank with eight. No cell was tested for whether bonds still join the silica to the hafnia.", "check_against_measurements": "At this dose the method failed its check. With La, Al and Y, mean shifts from the blank were 0.37 V off, where predicting no shift gives 0.29, though the three came out in the measured order. From the stack with no layer, which wasn't the check's zero, they were 0.20 V off. The measured values were interpolated or scaled from other doses, and the other elements and quantities are unchecked at this one. Measured with Al alone, in other stacks: +40 mV for each 10¹⁴/cm² (Suarez-Segovia et al., IEEE Electron Device Letters), and +0.12 V for 0.56 nm of its oxide (Zheng et al., IEEE Transactions on Electron Devices, 2022). Measured with Ta alone, in other stacks: about +0.1 V from a cap of unknown dose (Sato et al., VLSI Symposium 2008).", "limits": "There is no silicon channel, gate metal or fixed charge, and the layer was put at the interface by hand. The potentials have no explicit long-range electrostatics. PET-MAD's energies favour large dipoles more than r²SCAN's do, so it probably exaggerates differences between layers. The slab's free faces can set its gap. The melt's height is fixed by an assumed volume for each oxide, which the added thickness mostly repeats.", "note": "This is one small glass. Its step scatters from glass to glass by 0.6 to 1.2 V, depending on the layer, so only the mean of many is a prediction. A state's shares are as the DFT code divides it among the atoms, and another division would give other shares.", "zero_of_the_shifts": "The blank only adds HfO₂ to HfO₂, which should shift nothing, yet its vacuum step lies 0.41 ± 0.05 V from that of the stack with no layer, for an unknown cause. So the zero of these shifts is unsure by about that much, and those from the blank were mostly more negative than the measured ones.", "threshold_shift_of_all_cells_V": {"mean": 0.024, "standard_error": 0.073, "cells": 128, "mean_from_the_stack_with_no_layer": 0.434}, "r2SCAN": {"vacuum_step_hafnia_less_silica_eV": -1.306, "slab_gap_eV": 3.819, "highest_filled_state_shares": {"Si": 0.0, "O": 0.95, "Hf": 0.04, "Al": 0.0, "Ta": 0.0}, "lowest_empty_state_shares": {"Si": 0.0, "O": 0.34, "Hf": 0.15, "Al": 0.01, "Ta": 0.5}, "threshold_shift_V": -0.358, "largest_force_left_eV_per_angstrom": 0.116, "dopants": {"Al": {"effective_coordination_number": 4.48, "oxygen_bond_angstrom": 1.82, "share_of_its_oxygens_on_Si": 0.18, "share_of_its_oxygens_on_Hf": 0.46}, "Ta": {"effective_coordination_number": 4.39, "oxygen_bond_angstrom": 1.897, "share_of_its_oxygens_on_Si": 0.11, "share_of_its_oxygens_on_Hf": 0.48}}, "Si_O_Si_bridges": 44, "oxygens_on_one_Si": 8, "O_O_bonds": 0}, "structure_from_the_learned_potentials": {"cell_angstrom": [10.5, 10.5, 31.0], "elements": "Si O O Si O O O O O O O O O O Si O O O O Si O Si O Si O O O Si O O Si O Si Si O O O O O Si O O Si Si Si Si Si O O O O O O Si Si O O O Si Si Si Si O O O O O O Si Si O O O O O Hf O O Hf Hf O O O Hf Hf O Hf O Hf O O Hf O O O O O O O O O O Hf Hf O Hf O Hf Hf Hf O O Hf O O O O O O O O Hf O O O O O O Hf O O Hf O Hf Hf O Hf O Hf Hf Hf O O O O O Al O O O Al O O Ta Al Al O O O O Ta O O O O O O Al O O Al O Ta Ta Ta O O O O Ta", "tags": "011000001100101101111111010100100110011011101011111001101100001100000110122221121212221222111222221221211121111121112211121121211222111122212122111111111111111111111111111111111111", "positions_angstrom": [[5.218, 5.362, 8.232], [2.611, 6.764, 10.721], [8.349, 3.754, 9.52], [4.324, 3.213, 6.343], [1.137, 1.319, 6.159], [6.629, 0.207, 6.361], [0.399, 10.289, 8.313], [4.559, 6.758, 7.673], [3.09, 4.382, 9.94], [10.475, 2.985, 12.768], [2.836, 3.386, 5.701], [2.194, 7.564, 6.889], [1.059, 8.681, 10.183], [7.838, 1.337, 8.478], [1.759, 3.529, 9.504], [9.297, 6.162, 10.308], [4.456, 1.588, 6.472], [9.004, 8.714, 10.031], [5.253, 7.774, 10.478], [4.083, 7.698, 16.764], [5.756, 5.387, 9.735], [5.185, 0.908, 9.971], [3.876, 1.238, 10.931], [3.889, 1.27, 12.571], [0.028, 6.51, 5.74], [2.193, 4.502, 12.321], [10.154, 7.907, 7.894], [2.617, 8.327, 10.263], [5.563, 3.87, 5.467], [4.366, 4.037, 7.765], [4.796, 9.384, 14.355], [4.326, 9.26, 6.52], [7.028, 4.199, 6.169], [9.48, 4.899, 9.344], [7.256, 6.822, 11.553], [3.38, 8.829, 8.885], [7.637, 2.713, 6.377], [5.856, 10.281, 10.982], [2.461, 1.948, 13.038], [1.472, 2.885, 6.437], [6.242, 4.701, 16.295], [6.962, 3.619, 13.613], [4.993, 8.997, 11.48], [0.607, 7.782, 6.57], [3.139, 5.334, 11.271], [0.201, 0.11, 6.692], [8.732, 7.451, 11.094], [4.63, 5.624, 11.932], [2.394, 0.192, 16.2], [0.979, 4.687, 16.44], [5.322, 8.633, 13.005], [1.792, 2.91, 8.029], [9.182, 0.542, 6.38], [5.802, 6.353, 11.014], [7.582, 2.35, 9.745], [9.522, 5.233, 7.79], [5.925, 2.34, 9.793], [1.518, 2.449, 10.688], [10.381, 8.952, 9.126], [7.81, 1.194, 6.877], [5.103, 0.162, 6.913], [3.623, 8.076, 7.459], [0.49, 4.484, 9.681], [7.914, 1.885, 11.232], [5.194, 0.178, 8.521], [0.514, 9.245, 5.856], [6.644, 5.122, 7.464], [0.252, 3.848, 5.964], [9.777, 5.136, 6.203], [1.467, 3.019, 12.205], [9.428, 7.936, 12.469], [8.309, 4.967, 5.481], [9.452, 2.417, 20.755], [5.451, 8.528, 23.708], [5.452, 5.809, 23.524], [1.955, 7.063, 25.106], [1.954, 5.81, 23.524], [0.222, 4.716, 21.982], [9.002, 6.027, 21.461], [5.449, 1.808, 25.097], [7.046, 9.914, 21.906], [3.7, 0.515, 25.462], [3.707, 9.873, 21.833], [7.2, 9.645, 23.994], [0.202, 4.4, 24.012], [1.949, 3.283, 23.715], [3.764, 9.025, 19.921], [7.198, 2.955, 25.532], [8.948, 1.808, 25.1], [8.951, 3.286, 23.719], [0.745, 1.794, 14.962], [1.403, 9.843, 17.622], [8.226, 3.096, 18.185], [7.2, 8.209, 25.528], [1.945, 0.559, 23.511], [8.955, 5.814, 23.53], [8.948, 0.561, 23.511], [1.953, 8.53, 23.708], [3.419, 1.016, 19.725], [0.199, 2.954, 25.533], [5.45, 0.557, 23.51], [7.707, 1.026, 19.571], [3.701, 4.398, 24.004], [2.084, 0.707, 21.376], [7.343, 7.158, 21.473], [5.673, 5.86, 21.256], [3.703, 8.211, 25.527], [3.429, 3.021, 20.069], [6.95, 5.95, 17.711], [7.518, 3.231, 20.159], [0.184, 7.21, 21.207], [3.712, 4.926, 21.58], [5.452, 7.061, 25.107], [5.204, 7.544, 20.253], [7.907, 10.118, 17.292], [5.454, 2.77, 20.146], [7.198, 0.513, 25.467], [3.704, 5.766, 25.479], [5.509, 10.041, 19.812], [0.243, 10.143, 21.827], [8.573, 9.099, 15.048], [3.702, 9.646, 23.99], [7.269, 4.633, 21.856], [6.357, 1.875, 15.831], [7.202, 5.766, 25.484], [0.289, 8.933, 16.196], [8.952, 8.532, 23.716], [0.029, 8.395, 18.563], [8.752, 0.634, 21.417], [5.452, 3.282, 23.713], [0.209, 5.767, 25.487], [1.948, 1.808, 25.099], [3.306, 3.67, 18.094], [5.394, 1.012, 21.369], [7.006, 8.741, 20.178], [7.76, 7.609, 18.662], [0.203, 9.648, 23.992], [0.196, 0.513, 25.468], [8.954, 7.065, 25.112], [9.046, 8.401, 17.21], [7.201, 4.4, 24.009], [7.156, 1.947, 21.824], [3.699, 2.955, 25.528], [0.206, 8.211, 25.526], [3.962, 8.364, 15.291], [3.373, 9.196, 11.4], [0.151, 3.694, 20.47], [9.27, 4.059, 15.113], [1.73, 9.683, 19.859], [0.036, 0.802, 18.245], [7.047, 2.074, 12.709], [2.753, 7.404, 20.765], [5.566, 7.284, 17.204], [8.759, 1.302, 17.969], [10.023, 5.482, 15.758], [1.901, 0.492, 14.565], [8.951, 9.38, 20.314], [8.882, 1.436, 16.037], [3.69, 2.046, 21.954], [1.468, 2.48, 20.64], [1.894, 5.947, 21.374], [3.267, 6.282, 16.653], [5.28, 1.918, 13.034], [1.584, 4.856, 19.905], [8.774, 6.362, 16.709], [3.294, 8.61, 17.893], [6.393, 5.124, 19.465], [7.542, 0.263, 15.424], [6.015, 9.989, 15.101], [0.08, 6.753, 14.688], [0.152, 8.834, 20.335], [8.126, 1.169, 13.791], [10.137, 8.494, 14.181], [2.802, 4.502, 16.554], [9.607, 2.397, 14.441], [3.819, 3.677, 15.176], [0.919, 9.773, 13.723], [9.191, 4.772, 19.96], [3.676, 0.025, 13.719], [5.803, 3.391, 15.071]]}, "structure_after_r2SCAN": {"cell_angstrom": [10.5, 10.5, 31.0], "elements": "Si O O Si O O O O O O O O O O Si O O O O Si O Si O Si O O O Si O O Si O Si Si O O O O O Si O O Si Si Si Si Si O O O O O O Si Si O O O Si Si Si Si O O O O O O Si Si O O O O O Hf O O Hf Hf O O O Hf Hf O Hf O Hf O O Hf O O O O O O O O O O Hf Hf O Hf O Hf Hf Hf O O Hf O O O O O O O O Hf O O O O O O Hf O O Hf O Hf Hf O Hf O Hf Hf Hf O O O O O Al O O O Al O O Ta Al Al O O O O Ta O O O O O O Al O O Al O Ta Ta Ta O O O O Ta", "tags": "011000001100101101111111010100100110011011101011111001101100001100000110122221121212221222111222221221211121111121112211121121211222111122212122111111111111111111111111111111111111", "positions_angstrom": [[5.218, 5.362, 8.232], [2.645, 6.834, 10.784], [8.362, 3.8, 9.545], [4.324, 3.213, 6.343], [1.137, 1.319, 6.159], [6.629, 0.207, 6.361], [0.399, 10.289, 8.313], [4.559, 6.758, 7.673], [3.112, 4.507, 9.89], [10.637, 2.993, 12.699], [2.836, 3.386, 5.701], [2.194, 7.564, 6.889], [1.075, 8.705, 10.18], [7.838, 1.337, 8.478], [1.82, 3.572, 9.49], [9.389, 6.204, 10.315], [4.456, 1.588, 6.472], [9.018, 8.739, 10.037], [5.331, 7.815, 10.443], [4.478, 7.865, 16.777], [5.792, 5.417, 9.721], [5.267, 0.935, 9.954], [4.009, 1.299, 10.956], [4.127, 1.384, 12.578], [0.028, 6.51, 5.74], [2.32, 4.54, 12.321], [10.154, 7.907, 7.894], [2.64, 8.38, 10.282], [5.563, 3.87, 5.467], [4.366, 4.037, 7.765], [5.078, 9.493, 14.308], [4.326, 9.26, 6.52], [7.028, 4.199, 6.169], [9.514, 4.924, 9.355], [7.333, 6.839, 11.544], [3.38, 8.829, 8.885], [7.637, 2.713, 6.377], [5.944, 10.307, 10.948], [2.673, 2.026, 13.057], [1.472, 2.885, 6.437], [6.675, 4.827, 16.291], [7.358, 3.623, 13.638], [5.068, 9.035, 11.448], [0.607, 7.782, 6.57], [3.214, 5.404, 11.262], [0.201, 0.11, 6.692], [8.811, 7.485, 11.12], [4.708, 5.686, 11.916], [2.719, 0.385, 16.118], [1.36, 4.873, 16.388], [5.464, 8.667, 12.958], [1.792, 2.91, 8.029], [9.182, 0.542, 6.38], [5.877, 6.399, 10.985], [7.643, 2.367, 9.736], [9.522, 5.233, 7.79], [5.994, 2.374, 9.777], [1.718, 2.48, 10.677], [10.381, 8.952, 9.126], [7.81, 1.194, 6.877], [5.103, 0.162, 6.913], [3.623, 8.076, 7.459], [0.503, 4.447, 9.699], [8.031, 1.848, 11.188], [5.194, 0.178, 8.521], [0.514, 9.245, 5.856], [6.644, 5.122, 7.464], [0.252, 3.848, 5.964], [9.777, 5.136, 6.203], [1.644, 3.045, 12.191], [9.536, 8.002, 12.476], [8.309, 4.967, 5.481], [9.913, 2.655, 20.673], [5.907, 8.823, 23.68], [5.908, 6.104, 23.496], [2.41, 7.358, 25.078], [2.409, 6.105, 23.496], [0.668, 4.972, 21.946], [9.451, 6.296, 21.431], [5.905, 2.103, 25.069], [7.502, 10.184, 21.873], [4.155, 0.81, 25.434], [4.151, 10.133, 21.805], [7.656, 9.94, 23.966], [0.657, 4.696, 23.984], [2.404, 3.578, 23.687], [4.201, 9.302, 19.891], [7.654, 3.25, 25.503], [9.404, 2.103, 25.072], [9.407, 3.581, 23.691], [0.948, 1.909, 14.933], [1.795, 10.005, 17.56], [8.64, 3.307, 18.171], [7.656, 8.504, 25.5], [2.4, 0.854, 23.483], [9.411, 6.109, 23.502], [9.404, 0.856, 23.483], [2.409, 8.825, 23.68], [3.844, 1.248, 19.684], [0.655, 3.249, 25.505], [5.905, 0.852, 23.482], [8.12, 1.222, 19.58], [4.157, 4.693, 23.976], [2.528, 0.971, 21.348], [7.799, 7.436, 21.432], [6.122, 6.157, 21.228], [4.158, 8.506, 25.498], [3.898, 3.242, 20.033], [7.368, 6.135, 17.68], [7.956, 3.495, 20.146], [0.638, 7.476, 21.209], [4.163, 5.196, 21.553], [5.908, 7.356, 25.079], [5.652, 7.821, 20.213], [8.264, 10.274, 17.325], [5.919, 2.986, 20.1], [7.654, 0.808, 25.439], [4.16, 6.061, 25.451], [5.947, 10.304, 19.788], [0.692, 10.416, 21.801], [8.9, 9.226, 15.082], [4.158, 9.941, 23.962], [7.721, 4.916, 21.825], [6.587, 1.973, 15.849], [7.658, 6.062, 25.456], [0.668, 9.069, 16.146], [9.408, 8.827, 23.688], [0.461, 8.583, 18.549], [9.22, 0.893, 21.392], [5.907, 3.577, 23.684], [0.665, 6.062, 25.459], [2.404, 2.103, 25.07], [3.676, 3.808, 18.06], [5.874, 1.265, 21.346], [7.46, 9.016, 20.129], [8.178, 7.782, 18.656], [0.659, 9.943, 23.964], [0.652, 0.808, 25.439], [9.41, 7.36, 25.084], [9.453, 8.575, 17.222], [7.657, 4.695, 23.981], [7.633, 2.226, 21.809], [4.155, 3.25, 25.5], [0.662, 8.506, 25.498], [4.285, 8.504, 15.302], [3.449, 9.246, 11.386], [0.604, 3.963, 20.426], [9.638, 4.247, 15.062], [2.152, 9.937, 19.819], [0.417, 0.977, 18.144], [7.295, 2.082, 12.72], [3.205, 7.668, 20.73], [5.988, 7.469, 17.153], [9.133, 1.494, 17.968], [10.409, 5.653, 15.708], [2.132, 0.639, 14.508], [9.414, 9.624, 20.285], [9.096, 1.634, 16.035], [4.158, 2.291, 21.909], [1.932, 2.757, 20.628], [2.346, 6.21, 21.336], [3.668, 6.446, 16.735], [5.516, 2.061, 12.992], [2.002, 5.152, 19.854], [9.198, 6.541, 16.693], [3.715, 8.826, 17.875], [6.802, 5.363, 19.45], [7.841, 0.374, 15.43], [6.349, 10.098, 14.966], [0.438, 6.904, 14.594], [0.607, 9.076, 20.309], [8.409, 1.202, 13.78], [10.405, 8.621, 14.123], [3.179, 4.677, 16.543], [9.825, 2.542, 14.422], [4.194, 3.885, 15.148], [1.167, 9.91, 13.644], [9.631, 5.036, 19.932], [3.957, 0.129, 13.688], [6.152, 3.523, 15.087]]}, "run_times": ["melt and quench of 2 cells with the learned potential PET-MAD, 64 runs (180 atoms): 3,320 to 6,117 s each on 4 vCPUs (AMD EPYC, Intel Xeon).", "r²SCAN relaxation, 128 runs (180 atoms): 128 to 906 s each on 16 vCPUs (AMD EPYC, Intel Xeon).", "HSE06 single point, 4 runs (180 atoms): 454 to 671 s each on 16 vCPUs (AMD EPYC)."]}